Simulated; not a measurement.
{"molecule": "Sn(dmae)2", "what": "The cross section and rate for the ionisation of bis(2-dimethylaminoethoxo)tin by electrons, with its polarisability, in the gas", "formula": "C8H20N2O2Sn", "ligands": {"dmae": "2-dimethylaminoethoxo"}, "about": "Each species is calculated as one molecule in vacuum, in its lowest form found. Molecules are chosen to fill series, and some have never been made.", "series": ["The ions of M(dmae)2, in the gas", "The ions of SnX2, in the gas"], "method": {"structure": "The lowest form found of the neutral, a singlet, from starts that the learned potential OrbMol-v2 proposed. It was relaxed in ωB97X-D3(BJ), in PySCF.", "cross_section": "The binary-encounter-Bethe (BEB) model of Kim and Rudd (Phys. Rev. A 50, 3954), a formula with no fitted constant, on the binding and kinetic energies of Hartree–Fock orbitals from PySCF 2.15.1. Those are in def2-TZVP. The level with the largest share (93%) of the orbital that ωB97X-D3(BJ)'s ion lacks is moved to ωB97M-V's vertical ionisation energy, as is any that lies above that, and the others keep Hartree–Fock's energies, which are often too deep. The rates depend strongly on those levels, so they're rougher than the peak. It's the total over all the ions that a collision gives, but leaves out excitation followed by autoionisation. Orbitals of like energies are listed together. Atoms beyond Ne have that basis uncontracted, and SBKJC core potentials, after Huo and Kim (Chem. Phys. Lett. 319, 576). Ionisation from those cores is left out.", "on_G₀W₀'s_levels": "The same sum, on ωB97X-D3(BJ)'s orbitals in that basis, with their binding energies from PySCF's G₀W₀ (density-fitted, by analytic continuation), and with no level moved. Each estimates a band of the photoelectron spectrum, without spin–orbit coupling, though beyond about 20 eV a real band often breaks up into satellites. Levels that DFT puts deeper than 40 eV only keep DFT's energies, and are marked so. A level's make-up is Löwdin's, in the free atoms' orbitals.", "dipole_and_polarisability": "ωB97M-V without its VV10 term, in PySCF, with all electrons in x2c-TZVPPall and diffuse functions. The polarisability is the electronic part alone, from the dipole in small static fields."}, "checks_against_measurements": ["On 13 measured peak cross sections of main-group molecules (etchants, CO2 and halides of Si, Ga, Ge and Sn), BEB on Hartree–Fock's levels is off by a mean of 1.54 Å² (20.6%), and it misses the limits that were set beforehand (20% in values, 50% in their differences, and 85% of those with the right sign). Its mean signed error is -9.8%, and its largest is 3.71 Å². Its differences between related molecules are 38% off, and 10 of the 11 that are clearly not zero have the right sign. On those 13, BEB on G₀W₀'s levels is off by 22.7%, and misses the limits too. On 7 more (alcohols, oxides of nitrogen and C2H2), which are too few to judge, the two are off by 12.5% and 20.6%, or 16.1% and 19.5% with a rough value for SiMe4.", "The rates, and the cross sections away from the peak, aren't checked.", "On 240 measured photoelectron bands up to 20 eV, of 50 small closed-shell molecules with no metal (matched in order), G₀W₀ is off by a mean of 0.24 eV (1.6%) and at most 1.0 eV, which passes the limit of 3% that was set beforehand. On 58 measured first bands of closed shells, many with heavy atoms, G₀W₀ is off by a mean of 0.15 eV (1.3%) and at most 0.5 eV, which passes the limit of 3% that was set beforehand. Radicals' aren't checked.", "On 16 measured polarisabilities (of hydrides, halides, three metallocenes and OsO4), ωB97M-V is off by a mean of 0.31 Å³ (3.6%), which passes the limit of 6% that was set beforehand, as do its trends. It had no case like this one, so this counts as unchecked."], "vertical_ionisation_energy_eV": {"ωB97M-V": 7.3, "PBE0-D3(BJ)": 7.04, "r²SCAN-D4": 6.89, "B2GP-PLYP-D3(BJ)": 7.23}, "Hartree–Fock_orbitals_[binding_eV,kinetic_eV,electrons]": [[7.8, 25.7, 2, "moved to the ionisation energy"], [10.2, 54.7, 2], [10.5, 49.3, 2], [11.0, 50.8, 4], [11.3, 38.9, 2], [12.2, 41.4, 2], [13.6, 37.6, 4], [13.9, 39.3, 4], [14.3, 31.6, 4], [14.6, 46.7, 2], [15.0, 28.2, 4], [15.6, 34.4, 6], [16.1, 33.7, 2], [16.5, 34.1, 2], [17.2, 33.4, 4], [17.9, 29.2, 4], [18.5, 28.4, 4], [21.2, 38.9, 4], [23.5, 39.6, 4], [26.2, 36.9, 4], [26.9, 40.7, 4], [33.7, 52.7, 4], [34.9, 61.4, 4], [306.2, 436.0, 16], [424.0, 601.9, 4], [557.4, 794.5, 4]], "BEB_cross_section_Å²": {"8 eV": 0.224, "10 eV": 0.874, "12 eV": 1.92, "15 eV": 4.41, "20 eV": 10.7, "30 eV": 20.8, "50 eV": 29.6, "70 eV": 31.7, "100 eV": 31.2, "200 eV": 25.0, "500 eV": 14.8, "1000 eV": 9.0}, "its_peak": {"eV": 77, "Å²": 31.8}, "BEB_rate_coefficient_for_Maxwellian_electrons_m³_per_s": {"kT = 2 eV": {"value": 1.2e-15, "with_the_methods'_highest_and_lowest_ionisation_energies": [1.2e-15, 1.5e-15]}, "kT = 3 eV": {"value": 7.4e-15, "with_the_methods'_highest_and_lowest_ionisation_energies": [7.4e-15, 8.3e-15]}, "kT = 5 eV": {"value": 4.2e-14, "with_the_methods'_highest_and_lowest_ionisation_energies": [4.2e-14, 4.5e-14]}, "kT = 10 eV": {"value": 2.1e-13, "with_the_methods'_highest_and_lowest_ionisation_energies": [2.1e-13, 2.2e-13]}}, "on_G₀W₀'s_levels": {"G₀W₀_levels_[binding_eV,kinetic_eV,electrons,make-up]": [[7.4, 32.6, 2, "28% Sn 5s, 26% Sn 5p"], [8.7, 58.3, 2, "74% O 2p"], [9.1, 51.7, 2, "44% O 2p, 30% N 2p"], [9.5, 53.5, 4, "65% O 2p"], [10.2, 39.0, 2, "48% N 2p, 23% H 1s"], [11.0, 41.9, 2, "29% O 2p, 23% C 2p"], [12.5, 37.0, 4, "49% C 2p, 31% H 1s"], [12.8, 39.5, 4, "48% C 2p, 24% H 1s"], [13.3, 32.5, 4, "55% C 2p, 36% H 1s"], [13.3, 47.6, 2, "41% O 2p, 36% C 2p"], [14.2, 29.8, 6, "58% C 2p, 33% H 1s"], [14.3, 34.0, 4, "48% C 2p, 24% H 1s"], [14.7, 33.4, 2, "52% C 2p, 24% H 1s"], [15.1, 34.0, 2, "46% C 2p, 20% H 1s"], [15.8, 34.3, 4, "48% C 2p"], [16.6, 29.0, 8, "48% C 2p"], [19.0, 39.9, 4, "30% H 1s, 25% C 2p"], [20.8, 40.6, 4, "30% C 2s, 28% H 1s"], [23.3, 40.1, 8, "46% C 2s, 25% H 1s"], [28.5, 61.0, 4, "36% O 2s, 20% N 2s"], [29.1, 52.3, 2, "27% N 2s, 26% C 2s"], [29.4, 54.0, 2, "29% O 2s, 23% C 2s"], [280.2, 435.5, 16, "99% C 1s", "DFT's"], [392.9, 601.4, 4, "100% N 1s", "DFT's"], [521.1, 793.9, 4, "100% O 1s", "DFT's"]], "BEB_cross_section_Å²": {"8 eV": 0.151, "10 eV": 1.06, "12 eV": 2.77, "15 eV": 6.36, "20 eV": 14.2, "30 eV": 25.7, "50 eV": 35.1, "70 eV": 37.0, "100 eV": 36.0, "200 eV": 28.5, "500 eV": 16.7, "1000 eV": 10.1}, "its_peak": {"eV": 74, "Å²": 37.0}, "BEB_rate_coefficient_for_Maxwellian_electrons_m³_per_s": {"kT = 2 eV": 1.5e-15, "kT = 3 eV": 9.8e-15, "kT = 5 eV": 5.5e-14, "kT = 10 eV": 2.7e-13}, "agreement": "Its first level, at 7.42 eV, is 2% above ωB97M-V's vertical ionisation energy. Its peak is 16% above that on Hartree–Fock's levels, and its rate at kT = 3 eV is 33% above theirs."}, "in_ωB97M-V": {"dipole_moment_D": 0.01, "mean_polarisability_Å³": 24.8}, "atoms_in_ωB97X-D3(BJ)_Å": "Sn 0.000 0.000 0.000; O 1.839 0.788 -0.459; C 2.780 0.034 -1.158; C 2.132 -1.117 -1.931; N 1.208 -1.861 -1.064; C 0.327 -2.740 -1.834; C 1.899 -2.595 -0.005; H 3.560 -0.366 -0.476; H 3.318 0.665 -1.894; H 1.525 -0.703 -2.749; H 2.900 -1.790 -2.362; H -0.390 -3.224 -1.154; H 0.901 -3.527 -2.360; H -0.234 -2.133 -2.557; H 2.473 -1.902 0.625; H 1.156 -3.098 0.632; H 2.588 -3.356 -0.420; O -0.792 0.105 -1.891; C -1.191 1.329 -2.425; C -0.512 2.508 -1.725; N -0.617 2.368 -0.266; C -1.989 2.518 0.217; C 0.295 3.272 0.435; H -0.932 1.389 -3.501; H -2.294 1.449 -2.375; H 0.561 2.496 -1.962; H -0.941 3.473 -2.062; H -2.393 3.523 -0.009; H -2.010 2.363 1.305; H -2.639 1.763 -0.246; H 0.233 3.085 1.518; H 1.321 3.064 0.105; H 0.040 4.332 0.244", "run_times": ["ωB97X-D3(BJ) relaxations of a neutral species, with its vibrations, and its single points in four functionals and with spin–orbit coupling, and its ions at that structure, its Hartree–Fock orbitals and its dipole in small fields, in PySCF (33 atoms): 2,819 s on 16 vCPUs (Intel Xeon).", "ωB97X-D3(BJ) single points of a neutral and its cation, with the neutral's Hartree–Fock orbitals and G0W0 levels, in PySCF (33 atoms): 547 s on 16 vCPUs (AMD EPYC)."]}